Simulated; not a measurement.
{"formula": "Al4(P2S6)3", "space_group": "C2", "property": "point defect", "of": {"defect": "As on S's site", "site": ["S", "4c", 0.0784, 0.1773, 0.2327]}, "method": {"name": "HSE06 supercell at one k-point, with the atoms held where r²SCAN+rVV10 left them after a search in PBEsol, and corrected for its size", "program": "VASP 6.6.1, with our DFT code for the band gap and the permittivities, and pydefect 0.10.1 for the correction", "known_error": "Only two deep acceptors' levels were checked, which were 0.06 and 0.13 eV deeper than measured."}, "notes": ["Only the nearest neighbours are listed, so longer bonds may be left out.", "The remaining notes are on the crystal's structure and ground state.", "The gap in r²SCAN+rVV10 is typically 20 to 30% too narrow, by our tests."], "caution": "Some of these results are doubtful; see the notes after them.", "structure": {"cell": {"a": 17.579, "b": 10.152, "c": 6.72, "beta": 106.93}, "sites": [["Al", "2a", 0, 0, 0], ["Al", "2a", 0, 0.3489, 0], ["Al", "4c", 0.1741, 0.5222, 0.0011], ["P", "4c", 0.015, 0.6827, 0.1686], ["P", "4c", 0.1462, 0.1757, 0.8327], ["P", "4c", 0.1881, 0.1874, 0.1693], ["S", "4c", 0.08, 0.8466, 0.2535], ["S", "4c", 0.0773, 0.0158, 0.7556], ["S", "4c", 0.0784, 0.1773, 0.2327], ["S", "4c", 0.0853, 0.5127, 0.2326], ["S", "4c", 0.087, 0.6712, 0.7557], ["S", "4c", 0.0859, 0.3555, 0.7675], ["S", "4c", 0.246, 0.3584, 0.2469], ["S", "4c", 0.2467, 0.1782, 0.7478], ["S", "4c", 0.2485, 0.5214, 0.7483]], "relaxed_in": "r²SCAN+rVV10", "starting_structure": "a calculated one from the Materials Project"}, "values": {"host_band_gap_eV": 3.21, "stable_charges": [1, 0, -1], "transition_levels": [{"charges": "+1/0", "above_valence_band_eV": 1.16, "below_conduction_band_eV": 2.04}, {"charges": "0/-1", "above_valence_band_eV": 1.19, "below_conduction_band_eV": 2.01}]}, "ground_state": {"method": "r²SCAN+rVV10", "program": "our DFT code", "energy_above_hull_meV_per_atom": 0, "magnetic_order": "none"}, "notes_on_the_results": {"notes": ["Charges from +1 to −1 were calculated, in a supercell of 56 atoms whose images lie 10.2 Å apart. There, at one mean-value k-point, away from Γ, VASP relaxed eleven defect structures with PBEsol, and then, with r²SCAN+rVV10, the best at each charge that the defect held. A relaxation stops, often at its first step in the second functional, once it is predicted to gain under 4 meV more in the first or 8 meV in the second, and that gain is counted. One that runs out of steps may have up to 50 meV left. The size correction (after Kumagai and Oba) uses a static permittivity of 4.6 to 11.2 by axis. Of three sites it is on the one that is lowest at a charge of −1, by 0.46 and 0.54 eV in PBEsol. Its other charges were started only there, and on another site its levels may differ. Of the nine sites that S has, only three were calculated.", "VASP then ran HSE06 on three of the defect's structures and on the perfect cell, with the atoms held. Those are the states that were stable in r²SCAN or might become so, and the hybrid hasn't tested any other charge. The valence-band top is the perfect cell's highest level, moved by r²SCAN's step from its k-point to the true top, and the gap of 3.2 eV is HSE06's by our DFT code.", "As the Fermi level rises through the gap, the defect's charge goes from +1 to 0, then −1. (+1/0) lies 1.16 eV above the valence-band top and 2.04 eV below the conduction-band bottom. (0/−1) lies 1.19 eV above the valence-band top and 2.01 eV below the conduction-band bottom.", "Counting from the valence-band top, the study from r²SCAN+rVV10's energies, in the same gap, has (+1/0) at 1.11 eV; (0/−1) at 1.28 eV.", "At a charge of −1, it has 1 P at 2.22 Å and 2 Al at 2.50 Å, where S had 1 P at 2.10 Å and 2 Al at 2.47 to 2.52 Å. At a charge of 0, with one unpaired electron and 53% of the atoms' spin on one As, it has 1 P at 2.27 Å and 1 Al at 2.57 Å, where S had 1 P at 2.10 Å and 2 Al at 2.47 to 2.52 Å (of which 1 Al is now 2.86 Å away), and lies 0.3 Å off the site. At a charge of +1, it has 1 P at 2.30 Å, 1 Al at 2.56 Å and 1 S at 2.56 Å, where S had 1 P at 2.10 Å and 2 Al at 2.47 to 2.52 Å (of which 1 Al is now 3.35 Å away), and lies 0.6 Å off the site, and one S atom has moved 0.7 Å towards the defect's site.", "The charge 0 is stable by only 0.02 eV, which is within this method's error, so it may not be stable at all. HSE06 often makes so wide a gap too narrow, by a few tenths of an eV or, in the widest, by over 2 eV, so levels may lie further from one edge or both than is given, and one just inside the true gap may be missed."]}, "run_times": {"this_property": ["Our DFT code, r²SCAN single point (28 atoms, 24 k-points): 21 s on 4 vCPUs (AMD EPYC).", "Our DFT code, r²SCAN single point (28 atoms, 60 k-points): 12 s on 16 vCPUs (AMD EPYC).", "Our DFT code, r²SCAN single point with band energies, 3 runs (28 atoms): from 12 s (24 k-points, bands at 17 k-points) to 31 s (24 k-points, bands at 67 k-points) on 16 vCPUs (AMD EPYC), summing to 55 s.", "Our DFT code, HSE06 single point with band energies (28 atoms, 30 k-points, bands at 3 k-points): 3.5 min on 32 vCPUs (AMD EPYC).", "Our DFT code, r²SCAN DFPT Γ-point phonons, permittivity and Born charges with their ground state (28 atoms, 32 k-points, further k-points of its own for the field's response): 3.2 min on 16 vCPUs (AMD EPYC).", "pydefect, finite-size charge corrections, 12 runs: 2 s each on 4 vCPUs, summing to 24 s.", "Its runs, timed or not, include those on the perfect crystal, and the semilocal search for the defect's structures."]}}